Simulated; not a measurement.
{"formula": "EuF3", "space_group": "Pnma", "property": "relaxed structure and ground state", "method": {"name": "BLYP", "program": "dft", "in_general": "The crystal is relaxed with density functional theory in a plane-wave PAW code, using BLYP, a GGA functional, with spin. DFT starts from a learned potential's guess (PET-MAD or PET-OMat) where that lies near the starting structure, and from the starting structure too where the guess goes far. A few collinear magnetic orders are tried wherever a moment survives, and the relaxation keeps the starting symmetry unless such an order lowers it. All this is at 0 K, for perfectly ordered crystals, without zero-point energy, spin–orbit coupling, a Hubbard U or long-range dispersion forces.", "caveats": ["The ground state's runs didn't search the filling of the open d or f shell, so a state of lower energy, perhaps with a gap, may have been missed."]}, "notes": ["Eu's 4f electrons are in the valence. Functionals often place such levels poorly, and we haven't tested BLYP on them."], "caution": "Some of these results are doubtful; see the notes after them.", "structure": {"cell": {"a": 6.419, "b": 7.119, "c": 5.056}, "sites": [["Eu", "4c", 0.1381, 0.25, 0.0334], ["F", "4c", 0.4601, 0.25, 0.8575], ["F", "8d", 0.1569, 0.5645, 0.8413]], "relaxed_in": "BLYP", "starting_structure": "a measured one from the Crystallography Open Database", "before_relaxation": {"space_group": "Pnma", "cell": {"a": 6.616, "b": 7.013, "c": 4.392}, "sites": [["Eu", "4c", 0.135, 0.25, 0.063], ["F", "4c", 0.478, 0.25, 0.924], ["F", "8d", 0.171, 0.565, 0.893]]}}, "values": {"volume_Å3_per_atom": 14.44, "density_g_per_cm3": 6.01, "formation_energy_eV_per_atom": -3.737, "band_gap_eV": 0.1, "least_direct_gap_eV": 0.1, "magnetic_order": "ferromagnetic", "net_spin_moment_μB_per_formula_unit": 6.0, "largest_atomic_spin_moment_μB": 5.87}, "measured": ["Measured at an unlisted temperature: a = 6.616 Å, b = 7.013 Å and c = 4.392 Å (Journal of Alloys and Compounds 347, 1, 2002; COD 1532444). The relaxed volume is 13.4% larger. In the measured cell, the relaxed fractional coordinates put the farthest atom 0.32 Å from its measured place."], "notes_on_the_results": {"notes": ["Relaxed EuF₃: space group Pnma, 16 atoms in the primitive cell, 14.44 Å³ per atom, 6.01 g/cm³", "Neighbours: Eu has 8 F at 2.25 to 2.44 Å [1 more F at 3.29 Å]. F1 has 2 Eu at 2.25 and 2.28 Å (143° apart). F2 has 3 Eu (1 at 2.39, 1 at 2.43 and 1 at 2.44 Å). The shortest Eu–Eu distance is 3.89 Å.", "Formation energy: −3.737 eV per atom, from bcc Eu (space group Im-3m, antiferromagnetic in BLYP) and F₂ molecules.", "A moment of about 6 μB marks Eu as trivalent, or nearly so. The real trivalent ion has no moment in its ground state, since its orbital moment, which is left out here, cancels its spin. Functionals also tend to put its one empty majority-spin 4f level too low, which can make a gap far too narrow.", "Magnetism: undecided, since the lowest states are too close to rank with confidence. One has opposed spins and no net moment, and the results here are for another, which is ferromagnetic, with a net moment of 6.00 μB per formula unit (μ₀M = 1.210 T). The pairs that F bridges at over 140° are Eu–F–Eu at 4.30 Å (143°) and 4.60 Å (141°). The moments within atomic spheres, whose radii are about 0.4 of each atom's shortest bond and so grow with it, are Eu 5.87 μB.", "This is the lowest state found from 19 collinear starts. On the structure to which parallel spins first relaxed, rougher runs with fewer k-points give the states these energies in meV per Eu, by the share of Eu–Eu pairs that are opposed: parallel, 0; none at 3.90 Å, half at 3.98 Å, none at 4.31 Å, half at 4.59 Å and none at 5.04 Å, +0.6; all at 3.90 Å, half at 3.98 Å, none at 4.31 Å, half at 4.59 Å and all at 5.04 Å, +1.1; none at 3.90 Å, all at 3.98 Å, none at 4.31 Å, all at 4.59 Å and none at 5.04 Å, +2.5; all at 3.90 Å, none at 3.98 Å, all at 4.31 Å, all at 4.59 Å and none at 5.04 Å, +10.8. With each relaxed and with the full k-points, the best other state lies 3.6 meV per Eu higher. The list leaves out further states, from +4.6 up.", "Parallel spins gain 8.8 meV per Eu by a distortion that changes the crystal's symmetry, to which an opposed order led, and the comparison allows for that. Much of that gain may come from another filling of the f orbitals, and not from the atoms' moves.", "That distortion shifts atoms by up to 0.07 Å, which is averaged out in the structure above. Before that averaging, Eu has 8 F at 2.25 to 2.47 Å.", "Band gap (BLYP): 0.10 eV, direct, at a point near k = (0, 0.13, 0.05). Both edges belong to the majority spin. The conduction bands are as low at Γ, to within 0.01 eV. Here k is in the reciprocal axes of the conventional cell."], "on_the_method": {"caveats": ["A moment of about 6 μB marks Eu as trivalent, or nearly so. The real trivalent ion has no moment in its ground state, since its orbital moment, which is left out here, cancels its spin. Functionals also tend to put its one empty majority-spin 4f level too low, which can make a gap far too narrow."]}}, "run_times": {"this_calculation": ["BLYP single point, 7 runs (16 atoms, spin-polarised): from 19 s to 3.2 min (both of those: 90 k-points, light settings) on 4 vCPUs (AMD EPYC), summing to 7.4 min.", "BLYP single point (32 atoms, 36 k-points, spin-polarised, light settings): 95 s on 16 vCPUs (AMD EPYC).", "BLYP relaxation, with its SCF unconverged (16 atoms, 200 k-points, spin-polarised, 11 steps): 4.3 min on 16 vCPUs (Intel Xeon).", "BLYP relaxation (16 atoms, 200 k-points, spin-polarised, 23 steps): 12 min on 16 vCPUs (AMD EPYC).", "BLYP relaxation, 5 runs (spin-polarised): from 33 s (32 atoms, 54 k-points, 9 steps) to 7.8 min (32 atoms, 192 k-points, 4 steps) on 16 vCPUs, summing to 15 min.", "BLYP single point, 8 runs (spin-polarised, light settings): from 10 s (16 atoms, 96 k-points) to 29 s (32 atoms, 48 k-points) on 4 vCPUs (AMD EPYC), summing to 2.1 min.", "BLYP single point, 16 runs (spin-polarised): from 6 s (32 atoms, 36 k-points, light settings) to 82 s (16 atoms, 384 k-points) on 16 vCPUs, summing to 7.4 min.", "BLYP single point with band energies, 2 runs (16 atoms, 420 k-points, spin-polarised): 20 s (bands at 16 k-points) and 45 s (bands at 283 k-points) on 16 vCPUs (AMD EPYC).", "Together these used 12 vCPU-hours."]}}